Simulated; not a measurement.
{"formula": "CuSn(NH3)2(OH)6", "space_group": "P-1", "property": "infrared spectrum", "method": {"name": "r²SCAN+rVV10, from the harmonic vibrations at Γ and the Born charges, with those charges from Berry phases, and with the electronic permittivity in HSE06", "program": "dft", "known_error": "In our tests of r²SCAN on 200 measured infrared and Raman lines of 41 crystals, half of the frequencies were within 1.6% and nine in ten within 7%, soft ones worst, but no intensity was compared with a measurement; none of those tests was on a magnet."}, "notes": ["In our tests HSE06's electronic permittivity was 5% below the measured one in MnO, and 7 to 25% below PBEsol+U's in four oxides.", "By symmetry, the optical modes are 30Ag, seen in Raman spectra alone; and 33Au, seen in infrared spectra alone.", "Only a few kinds of bond are examined in naming a mode's motion, so it may also stretch others.", "The lines are at their harmonic, transverse frequencies. Stability away from Γ wasn't calculated. Intensities are areas, averaged over directions and for a mole of the formula as it's written. A relative one has the largest as 100, and is null where symmetry forbids the line. Only the main shares of the kinetic energy are given.", "Harmonic stretches of bonds to H lie several per cent above the real ones.", "The values leave out spin–orbit coupling.", "The remaining notes are on the crystal's structure and ground state.", "r²SCAN binds monovalent Cu in oxides too weakly against divalent Cu and the metal, by about 0.1 eV for each Cu atom in our test against measurement. So it makes Cu₂O unstable against CuO and Cu, though the real one is stable.", "Without a U, the gap in r²SCAN+rVV10 of a compound with moments on an open d shell can be several times too narrow.", "r²SCAN+rVV10 can choose the wrong magnetic order, or give one to a crystal that really has none."], "values": {"infrared_active_lines": 33, "strongest_line_cm-1": 3313, "its_intensity_km_per_mol": 3164, "total_intensity_km_per_mol": 14772, "highest_polar_longitudinal_frequency_cm-1": 3577, "lines": [{"frequency_cm-1": 85, "symmetry": "Au", "relative_intensity": 2, "raman_active": false, "kinetic_energy": "Cu 57%, Sn 18%, O 16%"}, {"frequency_cm-1": 115, "symmetry": "Au", "relative_intensity": 0, "raman_active": false, "kinetic_energy": "Cu 39%, Sn 26%, N 18%"}, {"frequency_cm-1": 134, "symmetry": "Ag", "relative_intensity": null, "raman_active": true, "kinetic_energy": "O 58%, N 29%", "motion": "shifts OH groups"}, {"frequency_cm-1": 152, "symmetry": "Au", "relative_intensity": 3, "raman_active": false, "kinetic_energy": "O 40%, Cu 26%, N 16%"}, {"frequency_cm-1": 152, "symmetry": "Ag", "relative_intensity": null, "raman_active": true, "kinetic_energy": "O 91%", "motion": "shifts OH groups"}, {"frequency_cm-1": 167, "symmetry": "Ag", "relative_intensity": null, "raman_active": true, "kinetic_energy": "O 44%, N 42%"}, {"frequency_cm-1": 191, "symmetry": "Ag", "relative_intensity": null, "raman_active": true, "kinetic_energy": "O 63%, N 25%", "motion": "shifts OH groups"}, {"frequency_cm-1": 195, "symmetry": "Au", "relative_intensity": 1, "raman_active": false, "kinetic_energy": "O 33%, N 30%, H 15%"}, {"frequency_cm-1": 205, "symmetry": "Au", "relative_intensity": 1, "raman_active": false, "kinetic_energy": "O 63%, Cu 17%", "motion": "shifts OH groups"}, {"frequency_cm-1": 222, "symmetry": "Au", "relative_intensity": 6, "raman_active": false, "kinetic_energy": "O 43%, Sn 29%"}, {"frequency_cm-1": 223, "symmetry": "Ag", "relative_intensity": null, "raman_active": true, "kinetic_energy": "O 50%, N 32%, H 18%"}, {"frequency_cm-1": 249, "symmetry": "Au", "relative_intensity": 2, "raman_active": false, "kinetic_energy": "O 56%, Sn 17%", "motion": "shifts OH groups"}, {"frequency_cm-1": 265, "symmetry": "Au", "relative_intensity": 6, "raman_active": false, "kinetic_energy": "O 29%, N 28%, Cu 20%"}, {"frequency_cm-1": 302, "symmetry": "Au", "relative_intensity": 4, "raman_active": false, "kinetic_energy": "O 58%, H 28%", "motion": "shifts OH groups"}, {"frequency_cm-1": 304, "symmetry": "Ag", "relative_intensity": null, "raman_active": true, "kinetic_energy": "O 75%", "motion": "shifts OH groups"}, {"frequency_cm-1": 306, "symmetry": "Au", "relative_intensity": 5, "raman_active": false, "kinetic_energy": "O 66%, Sn 21%", "motion": "shifts OH groups"}, {"frequency_cm-1": 321, "symmetry": "Ag", "relative_intensity": null, "raman_active": true, "kinetic_energy": "O 53%, H 31%, N 15%", "motion": "shifts OH groups"}, {"frequency_cm-1": 334, "symmetry": "Ag", "relative_intensity": null, "raman_active": true, "kinetic_energy": "H 63%, O 34%", "motion": "turns NH₃ groups"}, {"frequency_cm-1": 341, "symmetry": "Au", "relative_intensity": 1, "raman_active": false, "kinetic_energy": "H 74%, O 20%", "motion": "turns NH₃ groups"}, {"frequency_cm-1": 374, "symmetry": "Ag", "relative_intensity": null, "raman_active": true, "kinetic_energy": "O 53%, N 30%, H 17%", "motion": "shifts OH groups"}, {"frequency_cm-1": 421, "symmetry": "Ag", "relative_intensity": null, "raman_active": true, "kinetic_energy": "O 91%", "motion": "shifts OH groups"}, {"frequency_cm-1": 426, "symmetry": "Ag", "relative_intensity": null, "raman_active": true, "kinetic_energy": "O 80%", "motion": "shifts OH groups"}, {"frequency_cm-1": 447, "symmetry": "Au", "relative_intensity": 8, "raman_active": false, "kinetic_energy": "O 67%, Cu 19%", "motion": "shifts OH groups"}, {"frequency_cm-1": 470, "symmetry": "Ag", "relative_intensity": null, "raman_active": true, "kinetic_energy": "O 60%, N 30%", "motion": "shifts OH groups"}, {"frequency_cm-1": 470, "symmetry": "Au", "relative_intensity": 3, "raman_active": false, "kinetic_energy": "O 33%, N 33%, Cu 20%", "motion": "stretches Cu–N"}, {"frequency_cm-1": 478, "symmetry": "Au", "relative_intensity": 6, "raman_active": false, "kinetic_energy": "O 57%, N 19%", "motion": "shifts OH groups"}, {"frequency_cm-1": 504, "symmetry": "Au", "relative_intensity": 5, "raman_active": false, "kinetic_energy": "O 81%", "motion": "shifts OH groups"}, {"frequency_cm-1": 541, "symmetry": "Au", "relative_intensity": 11, "raman_active": false, "kinetic_energy": "O 80%", "motion": "shifts OH groups"}, {"frequency_cm-1": 552, "symmetry": "Ag", "relative_intensity": null, "raman_active": true, "kinetic_energy": "O 95%", "motion": "shifts OH groups"}, {"frequency_cm-1": 600, "symmetry": "Ag", "relative_intensity": null, "raman_active": true, "kinetic_energy": "H 91%", "motion": "turns OH groups"}, {"frequency_cm-1": 649, "symmetry": "Au", "relative_intensity": 8, "raman_active": false, "kinetic_energy": "H 84%", "motion": "turns NH₃ groups"}, {"frequency_cm-1": 663, "symmetry": "Ag", "relative_intensity": null, "raman_active": true, "kinetic_energy": "H 88%", "motion": "turns NH₃ groups"}, {"frequency_cm-1": 674, "symmetry": "Au", "relative_intensity": 11, "raman_active": false, "kinetic_energy": "H 87%", "motion": "turns OH groups"}, {"frequency_cm-1": 741, "symmetry": "Ag", "relative_intensity": null, "raman_active": true, "kinetic_energy": "H 88%", "motion": "turns NH₃ groups"}, {"frequency_cm-1": 792, "symmetry": "Au", "relative_intensity": 9, "raman_active": false, "kinetic_energy": "H 85%", "motion": "turns NH₃ groups"}, {"frequency_cm-1": 838, "symmetry": "Ag", "relative_intensity": null, "raman_active": true, "kinetic_energy": "H 96%", "motion": "turns OH groups"}, {"frequency_cm-1": 870, "symmetry": "Au", "relative_intensity": 15, "raman_active": false, "kinetic_energy": "H 96%", "motion": "turns OH groups"}, {"frequency_cm-1": 920, "symmetry": "Au", "relative_intensity": 10, "raman_active": false, "kinetic_energy": "H 93%", "motion": "turns OH groups"}, {"frequency_cm-1": 925, "symmetry": "Ag", "relative_intensity": null, "raman_active": true, "kinetic_energy": "H 94%", "motion": "turns OH groups"}, {"frequency_cm-1": 1021, "symmetry": "Au", "relative_intensity": 7, "raman_active": false, "kinetic_energy": "H 95%", "motion": "turns OH groups"}, {"frequency_cm-1": 1043, "symmetry": "Ag", "relative_intensity": null, "raman_active": true, "kinetic_energy": "H 93%", "motion": "turns OH groups"}, {"frequency_cm-1": 1083, "symmetry": "Ag", "relative_intensity": null, "raman_active": true, "kinetic_energy": "H 94%", "motion": "turns OH groups"}, {"frequency_cm-1": 1086, "symmetry": "Au", "relative_intensity": 7, "raman_active": false, "kinetic_energy": "H 94%", "motion": "turns OH groups"}, {"frequency_cm-1": 1116, "symmetry": "Au", "relative_intensity": 4, "raman_active": false, "kinetic_energy": "H 95%", "motion": "turns OH groups"}, {"frequency_cm-1": 1208, "symmetry": "Ag", "relative_intensity": null, "raman_active": true, "kinetic_energy": "H 97%", "motion": "turns OH groups"}, {"frequency_cm-1": 1272, "symmetry": "Au", "relative_intensity": 11, "raman_active": false, "kinetic_energy": "H 85%", "motion": "bends NH₃ groups"}, {"frequency_cm-1": 1336, "symmetry": "Ag", "relative_intensity": null, "raman_active": true, "kinetic_energy": "H 87%", "motion": "bends NH₃ groups"}, {"frequency_cm-1": 1643, "symmetry": "Ag", "relative_intensity": null, "raman_active": true, "kinetic_energy": "H 95%", "motion": "bends NH₃ groups"}, {"frequency_cm-1": 1647, "symmetry": "Au", "relative_intensity": 1, "raman_active": false, "kinetic_energy": "H 96%", "motion": "bends NH₃ groups"}, {"frequency_cm-1": 1671, "symmetry": "Au", "relative_intensity": 4, "raman_active": false, "kinetic_energy": "H 95%", "motion": "bends NH₃ groups"}, {"frequency_cm-1": 1686, "symmetry": "Ag", "relative_intensity": null, "raman_active": true, "kinetic_energy": "H 95%", "motion": "bends NH₃ groups"}, {"frequency_cm-1": 3260, "symmetry": "Au", "relative_intensity": 58, "raman_active": false, "kinetic_energy": "H 95%", "motion": "stretches N–H"}, {"frequency_cm-1": 3266, "symmetry": "Ag", "relative_intensity": null, "raman_active": true, "kinetic_energy": "H 95%", "motion": "stretches N–H"}, {"frequency_cm-1": 3300, "symmetry": "Ag", "relative_intensity": null, "raman_active": true, "kinetic_energy": "H 94%", "motion": "stretches O–H"}, {"frequency_cm-1": 3313, "symmetry": "Au", "relative_intensity": 100, "raman_active": false, "kinetic_energy": "H 94%", "motion": "stretches O–H"}, {"frequency_cm-1": 3382, "symmetry": "Ag", "relative_intensity": null, "raman_active": true, "kinetic_energy": "H 94%", "motion": "stretches O–H"}, {"frequency_cm-1": 3388, "symmetry": "Au", "relative_intensity": 47, "raman_active": false, "kinetic_energy": "H 94%", "motion": "stretches O–H"}, {"frequency_cm-1": 3436, "symmetry": "Ag", "relative_intensity": null, "raman_active": true, "kinetic_energy": "H 94%", "motion": "stretches N–H"}, {"frequency_cm-1": 3439, "symmetry": "Au", "relative_intensity": 22, "raman_active": false, "kinetic_energy": "H 94%", "motion": "stretches N–H"}, {"frequency_cm-1": 3495, "symmetry": "Ag", "relative_intensity": null, "raman_active": true, "kinetic_energy": "H 92%", "motion": "stretches N–H antisymmetrically"}, {"frequency_cm-1": 3497, "symmetry": "Au", "relative_intensity": 15, "raman_active": false, "kinetic_energy": "H 92%", "motion": "stretches N–H antisymmetrically"}, {"frequency_cm-1": 3526, "symmetry": "Ag", "relative_intensity": null, "raman_active": true, "kinetic_energy": "H 94%", "motion": "stretches O–H"}, {"frequency_cm-1": 3536, "symmetry": "Au", "relative_intensity": 71, "raman_active": false, "kinetic_energy": "H 94%", "motion": "stretches O–H"}]}, "structure": {"cell": {"a": 4.8, "b": 5.536, "c": 6.584, "alpha": 107.72, "beta": 91.88, "gamma": 93.11}, "sites": [["N", "2i", 0.2541, 0.3101, 0.0541], ["H", "2i", 0.1811, 0.4747, 0.1482], ["H", "2i", 0.2313, 0.6516, 0.6261], ["H", "2i", 0.2873, 0.337, 0.9088], ["H", "2i", 0.3968, 0.9789, 0.2492], ["H", "2i", 0.4255, 0.2945, 0.548], ["H", "2i", 0.4429, 0.2932, 0.1218], ["Cu", "1a", 0, 0, 0], ["Sn", "1b", 0, 0, 0.5], ["O", "2i", 0.2108, 0.8888, 0.2161], ["O", "2i", 0.2466, 0.331, 0.6135], ["O", "2i", 0.283, 0.8329, 0.6477]], "relaxed_in": "r²SCAN+rVV10", "starting_structure": "a measured one from the Crystallography Open Database"}, "ground_state": {"method": "r²SCAN+rVV10", "program": "dft", "energy_above_hull_meV_per_atom": 17, "magnetic_order": "antiferromagnetic"}, "notes_on_the_results": {"notes": ["The Born charges, as means over directions and each element's atoms, are −0.75 for N, 0.46 for H, 1.62 for Cu, 3.79 for Sn and −1.57 for O. A line's dipole needn't follow from the mean Born charges, since their principal values run from 0.21 to 1.31 for H, from 1.14 to 2.11 for Cu and from −2.00 to −1.07 for O."]}, "run_times": {"this_property": ["r²SCAN+rVV10 finite-difference Γ-point phonons with their ground state (44 atoms, 60 k-points, spin-polarised): 23 min on 16 vCPUs (AMD EPYC).", "r²SCAN+rVV10 single point with Berry-phase polarisation, 67 runs (44 atoms, 90 k-points, spin-polarised): 15 to 48 s each on 16 vCPUs (AMD EPYC), summing to 38 min.", "HSE06 single point (44 atoms, 18 k-points, spin-polarised): 32 s on 16 vCPUs (AMD EPYC).", "HSE06 DFPT permittivity and Born charges with their ground state (44 atoms, 18 k-points, further k-points of its own for the field's response, spin-polarised): 4.2 min on 32 vCPUs (AMD EPYC).", "Together these used 19 vCPU-hours."]}}